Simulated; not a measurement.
{"formula": "CaBr2", "space_group": "Pnnm", "property": "relaxed structure and ground state", "method": {"name": "r²SCAN+D3", "program": "dft", "in_general": "The crystal is relaxed with density functional theory in a plane-wave PAW code, using r²SCAN+D3, with spin. That is r²SCAN, a meta-GGA functional, with the D3(BJ) correction for dispersion forces. DFT starts from a learned potential's guess (PET-MAD or PET-OMat) where that lies near the starting structure, and from the starting structure too where the guess goes far. A few collinear magnetic orders are tried wherever a moment survives, and the relaxation keeps the starting symmetry unless such an order lowers it. All this is at 0 K, for perfectly ordered crystals, without zero-point energy, spin–orbit coupling or a Hubbard U. D3 adds an attraction between pairs of atoms, whose strength goes by their elements and their numbers of neighbours. It is used with Becke–Johnson damping and without its three-body term. D4 has one, but its pair terms differ too, since they depend on charges and have other fitted numbers. In the binding between layers, chains or molecules, that difference outweighed the triples in about half of 38 crystals that we compared. For some elements the pairs' strength can change abruptly with the number of neighbours, which put steps of up to 75 meV per atom in the energies of their measured crystals as we scaled the cells. Such steps turned up with Cr, Mn, Fe, Co, Ni, Ge, Mo, Tc, Ru, Pd, In, Sn, W, Re, Tl and Pb, though seldom with some of them."}, "values": {"volume_Å3_per_atom": 32.19, "density_g_per_cm3": 3.44, "formation_energy_eV_per_atom": -2.314, "band_gap_eV": 5.13, "least_direct_gap_eV": 5.13, "magnetic_order": "none"}, "structure": {"cell": {"a": 6.504, "b": 6.9, "c": 4.304}, "sites": [["Ca", "2a", 0, 0, 0], ["Br", "4g", 0.2574, 0.3424, 0]], "relaxed_in": "r²SCAN+D3", "starting_structure": "a measured one from the Crystallography Open Database", "before_relaxation": {"space_group": "Pnnm", "cell": {"a": 6.584, "b": 6.871, "c": 4.342}, "sites": [["Ca", "2a", 0, 0, 0], ["Br", "4g", 0.275, 0.325, 0]]}}, "measured": ["Measured at an unlisted temperature: a = 6.584 Å, b = 6.871 Å and c = 4.342 Å (Brackett et al., Journal of Inorganic and Nuclear Chemistry 25, 1295, 1963; COD 4031227). The relaxed volume is 1.7% smaller. In the measured cell, the relaxed fractional coordinates put every atom within 0.17 Å of its measured place."], "notes_on_the_results": {"notes": ["Relaxed CaBr₂: space group Pnnm, 6 atoms in the primitive cell, 32.19 Å³ per atom, 3.44 g/cm³", "Neighbours: Ca has 6 Br (4 at 2.88 and 2 at 2.90 Å) [CaBr₆ octahedron, angles 83 to 97°]. Br has 3 Ca (2 at 2.88 and 1 at 2.90 Å).", "Formation energy: −2.314 eV per atom, from fcc Ca (space group Fm-3m) and solid Br₂ (space group Cmce).", "Magnetism: no moments survive from a start with parallel spins.", "Band gap (r²SCAN+D3): 5.13 eV, direct, at Γ."]}, "run_times": {"this_calculation": ["r²SCAN+D3 single point, 2 runs (6 atoms): 9 s (48 k-points, spin-polarised) and 11 s (192 k-points) on 4 vCPUs (Intel Xeon).", "r²SCAN+D3 relaxation (6 atoms, 48 k-points, 5 steps): 10 s on 4 vCPUs (Intel Xeon).", "r²SCAN+D3 single point with band energies, 2 runs (6 atoms, 48 k-points): 6 s (bands at 4 k-points) and 13 s (bands at 87 k-points) on 4 vCPUs (Intel Xeon).", "s-dftd3, D3 dispersion energies at several volumes (6 atoms): 1 s on 4 vCPUs (AMD EPYC).", "Together these used 3.3 vCPU-minutes."]}}